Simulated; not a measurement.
{"formula": "CsCuThSe3", "space_group": "Cmcm", "property": "electric field gradients and quadrupole couplings", "method": {"name": "r²SCAN+rVV10", "program": "dft", "known_error": "In our tests on 74 crystals, 83 quadrupole couplings of various elements lay typically 10% from the measured ones, and within 25% four times in five, though small ones can be far off."}, "notes": ["The gradients are for atoms at rest. Vzz is the tensor's principal value of largest size. A coupling is the size of eQVzz/h, for the isotope's tabulated quadrupole moment Q (Stone, IAEA, INDC(NDS)-0833, 2021). A site's number counts its element's sites in the structure's order.", "Spin–orbit coupling is left out, which can move the gradients at and beside Th. In our tests it moved some heavy elements' by next to nothing, and Bi's in Bi₂Se₃ by over half.", "We haven't compared a gradient at Th with measurement, so the known error doesn't cover it.", "The remaining notes are on the crystal's structure and ground state.", "r²SCAN+rVV10 puts Cu's and Ag's filled d levels too high, so such a compound's gap is typically 0.6 to 1.1 eV too narrow, and can close."], "caution": "Some of these results are doubtful; see the notes after them.", "structure": {"cell": {"a": 4.214, "b": 15.696, "c": 10.936}, "sites": [["Cs", "4c", 0, 0.2584, 0.25], ["Cu", "4c", 0, 0.5337, 0.25], ["Th", "4a", 0, 0, 0], ["Se", "4c", 0, 0.9427, 0.25], ["Se", "8f", 0, 0.3799, 0.5636]], "relaxed_in": "r²SCAN+rVV10", "starting_structure": "a calculated one from the Open Quantum Materials Database"}, "values": {"sites": {"Cs": {"Vzz_1e21_V_per_m2": 4.78, "asymmetry": 0.95, "isotope": "133Cs", "quadrupole_coupling_size_MHz": 0.397, "highest_NQR_line_MHz": 0.077}, "Cu": {"Vzz_1e21_V_per_m2": 0.34, "asymmetry": 0.32, "Vzz_axis": "along b", "isotope": "63Cu", "quadrupole_coupling_size_MHz": 1.82, "highest_NQR_line_MHz": 0.927}, "Th": {"Vzz_1e21_V_per_m2": 7.93, "asymmetry": 0.99, "isotope": "229Th", "quadrupole_coupling_size_MHz": 596, "highest_NQR_line_MHz": 158}, "Se1": {"Vzz_1e21_V_per_m2": 10.9, "asymmetry": 0.72}, "Se2": {"Vzz_1e21_V_per_m2": 11.7, "asymmetry": 0.08}}}, "ground_state": {"method": "r²SCAN+rVV10", "program": "dft", "energy_above_hull_meV_per_atom": 0, "magnetic_order": "none"}, "notes_on_the_results": {"notes": ["By Löwdin's projections, Cu's d orbitals hold 9.78 electrons, and dxy + dx²−y² − (dxz + dyz)/2 − dz² is −0.02, with z along the axis of Vzz. These counts move charge from anions to cations, so they compare only between sites with like neighbours, and to about 0.03 electron. A positive imbalance makes Vzz more positive, but uneven p orbitals, which aren't counted, often outweigh it.", "Where the asymmetry is near 1, Vzz's sign and axis say little."]}, "run_times": {"this_property": ["r²SCAN+rVV10 single point with electric field gradients (12 atoms, 120 k-points): 46 s on 4 vCPUs (Intel Xeon).", "r²SCAN+rVV10 single point (12 atoms, 120 k-points): 1.8 min on 4 vCPUs (Intel Xeon).", "Together these used 10 vCPU-minutes."]}}